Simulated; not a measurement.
{"formula": "Y3Fe2Co7", "space_group": "R-3m", "property": "magnetocrystalline anisotropy and orbital moments", "method": {"name": "r²SCAN with spin–orbit coupling, in the projected form, by second variation, summed by tetrahedra, without the spins' canting", "program": "dft", "known_error": "On 20 ferromagnetic metals in our tests, given their measured structures and orders, it had the measured easy direction for 16 and the anisotropy constant within a factor of two for 10, but another order can reverse its sign. r²SCAN has no unique form for spins that can tilt. On 60 random magnets with small cells, in the DFT code but with smearing, older PAW data and coarser k-meshes, the spin–orbit part in its multicollinear form, which we trust less, differed from the projected form's by a median of 21%, and had the other sign for 6."}, "notes": ["The anisotropy is for 0 K, and includes the dipolar energy. We haven't tested the orbital moments against measurements.", "An element's sites are numbered as they come in the structure.", "The remaining notes are on the crystal's structure and ground state.", "r²SCAN puts the magnetic metals Cr, Fe and Co too low in energy beside many of their compounds, so one that has been made can seem unstable, most of all where that element is among its competing phases.", "r²SCAN can give a metal moments that are too large, or that the real one lacks, and can choose the wrong order."], "values": {"anisotropy_constant_MJ_per_m3": -0.097, "anisotropy_energy_meV_per_magnetic_atom": -0.012, "easy_plane_at_right_angles_to": "c", "direction_is_clear_of_the_k_point_error": true, "field_that_turns_it_out_of_the_plane_T": 0.26, "spin_magnetisation_T": 0.93, "orbital_moments_μB": {"spins along c": {"Y1": -0.021, "Y2": -0.016, "Fe": 0.054, "Co1": 0.08, "Co2": 0.092}, "spins along a": {"Y1": -0.014, "Y2": -0.013, "Fe": 0.051, "Co1": 0.072, "Co2": 0.087}}}, "structure": {"cell": {"a": 5.115, "c": 23.572}, "sites": [["Y", "3a", 0, 0, 0], ["Y", "6c", 0, 0, 0.1421], ["Fe", "6c", 0, 0, 0.3323], ["Co", "3b", 0, 0, 0.5], ["Co", "18h", 0.1684, 0.8316, 0.2513]], "relaxed_in": "r²SCAN", "starting_structure": "a calculated one from the Open Quantum Materials Database"}, "ground_state": {"method": "r²SCAN", "program": "dft", "energy_above_hull_meV_per_atom": 41, "magnetic_order": "ferromagnetic"}, "notes_on_the_results": {"notes": ["Spin–orbit coupling is added to the collinear state by second variation. In r²SCAN the spin moments within atomic spheres are Y1 −0.29, Y2 −0.32, Fe 2.87, Co1 1.79, Co2 1.66 μB. The magnetic atoms are taken to be those of Fe, Co1 and Co2.", "The spins lie in the plane at right angles to c. Along c they cost 0.0120 meV per magnetic atom more, so K = −0.097 MJ/m³, to within about 0.023 from the k-points and how they are summed.", "In meV per magnetic atom, the energy along a less that along c is made of −0.0207 from spin–orbit coupling in second variation with smearing, −0.0057 from removing the smearing and +0.0144 from the dipolar fields between the atoms (without a sample's shape). Half the change in each element's spin–orbit energy is Y −0.0013, Fe −0.0420, Co +0.0241. That splits what two elements cause together equally between them, and would add up to the first part if second order were exact.", "Orbital moments are means over a site's atoms, projected on orthogonalised (Löwdin) atomic orbitals, in second variation, and positive where parallel to the atom's spin.", "As a magnet it has no easy axis, and so no magnetic hardness.", "The dipolar part is summed over the spin density of the run without spin–orbit coupling. It leaves out each atom's field on itself, taking an atom to be all the points that lie nearest to it. With touching spheres as the atoms, it would be +0.0153 meV per magnetic atom, in place of +0.0144.", "In its projected form, r²SCAN sees the spin density only along the direction that is being tested, so a tilt of the spins away from that direction has no exchange field. Symmetry lets the spins cant when they lie along some of these directions. The projected form leaves out the energy of that canting, which can exceed the whole anisotropy, and reverse its sign.", "The finest k-mesh has 2,048 points. The directions' energies are summed on it by tetrahedra, which have no smearing but converge more slowly with the k-mesh. The density, the spin and orbital moments and the elements' shares have a Gaussian smearing of 0.1 eV. The PAW data and the cutoff, of 561 eV, are the defaults of the DFT code."]}, "run_times": {"this_property": ["r²SCAN single point (12 atoms, 256 k-points, spin-polarised): 41 s on 4 vCPUs (Intel Xeon).", "NumPy and SciPy, dipolar sum over the spin density: 9 s on 4 vCPUs (Intel Xeon).", "r²SCAN single point with force-theorem magnetic anisotropy, continued from the converged state (12 atoms, 256 k-points, 2,048-point k-mesh for the non-self-consistent bands, spin-polarised): 5.0 min on 4 vCPUs (Intel Xeon).", "Together these used 23 vCPU-minutes."]}}